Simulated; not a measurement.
{"formula": "La2Cu", "space_group": "I4/mmm", "property": "optical response and colour of a metal", "method": {"name": "r²SCAN", "program": "dft", "known_error": "In our tests on 21 metals, its reflectance near 633 nm missed the measured one by 4 percentage points in the median, but by 19 to 28 in copper, TiN and AuAl₂, and in an earlier test by 38 in VN."}, "notes": ["The spectrum is that of independent particles, without local fields or spin–orbit coupling. The free electrons' damping isn't calculated, but taken as 0.1 eV. The transitions between bands are smeared by 0.1 eV, and their lifetimes, which would smooth peaks and dips, are left out.", "A reflectance is a flat surface's at normal incidence, and the colour is that of its mirror reflection in daylight. They and ε are means over polarisations. The film is free-standing and has that mean ε, and the sunlight is AM1.5G. The sphere is far smaller than the wavelength, and a value for a range is a mean over photon energy.", "r²SCAN puts the filled d bands of Cu too high, so any transitions from them begin too low, in a true metal by some tenths of an eV. These are the figures of the magnetic order that is given, and can change much with that order. The plasma energy and colour can be far off if the moments are false. r²SCAN misplaces the f levels of La, so the transitions from or to them are unreliable.", "The lowest plasmon is taken as the first energy at which ε₁ rises through zero with an ε₂ under 2, or under 5 if that zero is sharp. The strongest peak of energy loss can lie far higher. Over 8 eV ε₁ often grazes zero, so the plasmon can be many eV wide, and another zero could have counted. Its energy hasn't been tested against measurement.", "The remaining notes are on the crystal's structure and ground state.", "r²SCAN can give a metal moments that are too large, or that the real one lacks, and can choose the wrong order."], "caution": "The crystal's structure or ground state is in some doubt; see the notes after the results.", "structure": {"cell": {"a": 3.716, "c": 12.585}, "sites": [["La", "4e", 0, 0, 0.3623], ["Cu", "2a", 0, 0, 0]], "relaxed_in": "r²SCAN", "starting_structure": "a calculated one from the Alexandria database"}, "values": {"unscreened_plasma_energy_of_free_electrons_eV": 4.05, "least_unscreened_plasma_energy_over_polarisations_eV": 3.2, "polarisation_of_plasmon_and_onset": "across c", "lowest_plasmon_eV": 9.9, "interband_onset_eV": null, "reflectance_percent": {"450 nm": 58, "550 nm": 63, "633 nm": 63, "650 nm": 62}, "permittivity_at_633_nm": {"ε1": -8.4, "ε2": 21}, "interband_ε2": {"0.5 eV": 36, "0.75 eV": 45, "1 eV": 37, "1.25 eV": 32, "1.5 eV": 30, "2 eV": 20, "3 eV": 8.8, "5 eV": 5.7}, "plasmonic_quality_−ε1/ε2_at_633_nm": 0.4, "colour_CIELAB": {"L*": 83, "a*": 0, "b*": 4, "C*": 4}, "sunlight_absorbed_by_an_opaque_piece_percent": 38, "daylight_through_a_10_nm_film_percent": 26, "width_of_hyperbolic_range_eV": 0.0, "absorption_of_a_small_sphere_in_water_um2_per_um3": {"400 to 700 nm": 20, "700 to 1350 nm": 4.7}, "mean_interband_ε2_from_800_to_2500_nm": 37}, "ground_state": {"method": "r²SCAN", "program": "dft", "energy_above_hull_meV_per_atom": 35, "magnetic_order": "ferromagnetic"}, "notes_on_the_results": {"notes": ["The free electrons' plasma energy is 4.05 eV (4.4 across c and 3.2 along c). The plasmon is given for light polarised across c, where the crystal conducts best. With the transitions between bands, the lowest plasmon lies at 9.90 eV, where that polarisation's ε₁ rises through zero and ε₂, with the free electrons' part, is 0.81.", "Up to 8 eV, the mean ε₂ of the transitions between bands has a local peak of 46 at 0.8 eV. For light polarised across c, the ε₂ of the transitions between bands is already over 1 at 0.3 eV, the lowest energy that is looked at, so no onset is given. A clear window, in which it stays under 1 just above the plasmon, is looked for only where the plasmon lies under 5 eV.", "At 633 nm, by axis, ε is −5.5 + 19i across c and −14 + 25i along c. Depending on the polarisation, it reflects 59% across c and 69% along c, a contrast of 10 points.", "The absorption of a small sphere of it in water has no strong, clear peak between 0.5 and 5 eV, but rises to 93 μm² per μm³ by 5 eV. The sphere's plasmon needs ε₁ near −3.5 and a small ε₂.", "From 0.46 eV to 1.31 eV, ε₁ is negative for one polarisation and positive for another. But to count as hyperbolic it has to be larger in size than ε₂ in both, and no such range is 0.05 eV wide. Within that stretch it comes nearest at 0.57 eV, where ε is −23 + 52i across c and 16 + 35i along c.", "The remaining notes are on the crystal's structure and ground state.", "The crystal's relaxation began in space group C2/m with 6 atoms in the primitive cell, and ended within 0.03 Å of the higher symmetry of space group I4/mmm.", "The crystal lies 35 meV per atom above another structure of this formula, one built by analogy with a form of La₂Au, in space group Pnma."]}, "run_times": {"this_property": ["r²SCAN single point with independent-particle optics (3 atoms, 2,700 k-points, 1,350-point k-mesh for the optics, 71 bands, k·p interpolation between the k-points, spin-polarised): 79 s on 16 vCPUs (AMD EPYC)."]}}